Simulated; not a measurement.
{"formula": "IrAsS4", "space_group": "C2/m", "property": "band gap", "method": {"name": "HSE06, without phonons or spin–orbit coupling, but for the values that name the coupling", "program": "dft", "known_error": "In our tests on nine compounds of Pd, Pt or Ir without moments, none an oxide, fluoride or chloride, HSE06 missed the measured gap by 0.3 eV on average, either way."}, "notes": ["In our tests on eight semiconductors of Ru or Ir, HSE06's gaps were 0.3 eV wider than measured on average, and r²SCAN's were the nearer in six.", "HSE06's band edges were sought on its k-mesh, at points where the ground state's bands lie at or near their edges, and where its own levels pointed to a narrower gap. So a place that symmetry doesn't fix is usually taken from those bands, and is only rough.", "The change that spin–orbit coupling makes to the gap is from HSE06 made self-consistent with it.", "Coordinates of k are in the reciprocal axes of the conventional cell."], "structure": {"cell": {"a": 12.405, "b": 3.495, "c": 5.981, "beta": 117.17}, "sites": [["Ir", "2a", 0, 0, 0], ["As", "2d", 0, 0.5, 0.5], ["S", "4i", 0.1213, 0, 0.7916], ["S", "4i", 0.3877, 0, 0.7281]], "relaxed_in": "r²SCAN+rVV10", "starting_structure": "a calculated one from the Alexandria database"}, "values": {"band_gap_eV": 0.92, "gap_type": "indirect", "valence_top_at": "near k = (1, 0.32, −0.5)", "conduction_bottom_at": "zone-boundary point k = (1, 0, −0.5)", "least_direct_gap_eV": 1.59, "least_direct_gap_at": "near k = (0.87, 0, −0.47)", "band_gap_with_spin_orbit_eV": 0.91, "least_direct_gap_with_spin_orbit_eV": 1.56}, "ground_state": {"method": "r²SCAN+rVV10", "program": "dft", "energy_above_hull_meV_per_atom": 9, "band_gap_eV": 0.35, "band_gap_with_spin_orbit_eV": 0.37, "magnetic_order": "none"}, "run_times": {"this_property": ["HSE06 single point with band energies, 2 runs (6 atoms): 8 s (36 k-points, bands at 4 k-points) and 23 s (135 k-points, bands at 11 k-points) on 16 vCPUs (AMD EPYC).", "HSE06 single point (6 atoms, 135 k-points): 34 s on 16 vCPUs (AMD EPYC).", "HSE06+SOC single point with band energies (6 atoms, 36 k-points, bands at 4 k-points): 43 s on 16 vCPUs (AMD EPYC).", "Together these used 29 vCPU-minutes."]}}